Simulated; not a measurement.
{"formula": "Rb3PS4", "space_group": "Pnma", "property": "infrared spectrum", "method": {"name": "r²SCAN+rVV10, from the harmonic vibrations at Γ and the Born charges, with the response to a field in r²SCAN", "program": "dft", "known_error": "In our tests of r²SCAN on 200 measured infrared and Raman lines of 41 crystals, half of the frequencies were within 1.6% and nine in ten within 7%, soft ones worst, but no intensity was compared with a measurement."}, "notes": ["By symmetry, the optical modes are 14Ag + 10B1g + 14B2g + 10B3g, seen in Raman spectra alone; 13B1u + 9B2u + 13B3u, seen in infrared spectra alone; and 10Au, seen in neither.", "Only a few kinds of bond are examined in naming a mode's motion, so it may also stretch others.", "The lines are at their harmonic, transverse frequencies. Stability away from Γ wasn't calculated. Intensities are areas, averaged over directions and for a mole of the formula as it's written. A relative one has the largest as 100, and is null where symmetry forbids the line. Brackets give the direction of the field that is absorbed. Only the main shares of the kinetic energy are given.", "The remaining notes are on the crystal's structure and ground state.", "The gap in r²SCAN+rVV10 is typically 20 to 30% too narrow, by our tests."], "caution": "The crystal's structure or ground state is in some doubt; see the notes after the results.", "structure": {"cell": {"a": 9.243, "b": 10.911, "c": 9.225}, "sites": [["Rb", "4c", 0.1547, 0.25, 0.0912], ["Rb", "8d", 0.0401, 0.5401, 0.2949], ["P", "4c", 0.223, 0.25, 0.5207], ["S", "4c", 0.0184, 0.25, 0.4318], ["S", "4c", 0.2096, 0.25, 0.7422], ["S", "8d", 0.1709, 0.5948, 0.9551]], "relaxed_in": "r²SCAN+rVV10", "starting_structure": "a measured one from the Crystallography Open Database"}, "values": {"infrared_active_lines": 35, "strongest_line_cm-1": 542, "its_intensity_km_per_mol": 502, "total_intensity_km_per_mol": 1852, "highest_polar_longitudinal_frequency_cm-1": 571, "lines": [{"frequency_cm-1": 23, "symmetry": "B3g", "relative_intensity": null, "raman_active": true, "kinetic_energy": "Rb 82%, S 16%"}, {"frequency_cm-1": 30, "symmetry": "B1g", "relative_intensity": null, "raman_active": true, "kinetic_energy": "Rb 82%, S 17%"}, {"frequency_cm-1": 36, "symmetry": "Au", "relative_intensity": null, "raman_active": false, "kinetic_energy": "Rb 93%"}, {"frequency_cm-1": 44, "symmetry": "B2u (∥ b)", "relative_intensity": 5, "raman_active": false, "kinetic_energy": "Rb 84%"}, {"frequency_cm-1": 47, "symmetry": "B1u (∥ c)", "relative_intensity": 0, "raman_active": false, "kinetic_energy": "Rb 75%, S 20%"}, {"frequency_cm-1": 49, "symmetry": "B2g", "relative_intensity": null, "raman_active": true, "kinetic_energy": "Rb 85%"}, {"frequency_cm-1": 51, "symmetry": "Au", "relative_intensity": null, "raman_active": false, "kinetic_energy": "Rb 70%, S 30%"}, {"frequency_cm-1": 51, "symmetry": "Ag", "relative_intensity": null, "raman_active": true, "kinetic_energy": "Rb 73%, S 24%"}, {"frequency_cm-1": 52, "symmetry": "Ag", "relative_intensity": null, "raman_active": true, "kinetic_energy": "Rb 91%"}, {"frequency_cm-1": 52, "symmetry": "B3u (∥ a)", "relative_intensity": 0, "raman_active": false, "kinetic_energy": "Rb 94%"}, {"frequency_cm-1": 54, "symmetry": "B3g", "relative_intensity": null, "raman_active": true, "kinetic_energy": "Rb 72%, S 26%"}, {"frequency_cm-1": 57, "symmetry": "Au", "relative_intensity": null, "raman_active": false, "kinetic_energy": "Rb 50%, S 40%"}, {"frequency_cm-1": 59, "symmetry": "B2u (∥ b)", "relative_intensity": 0, "raman_active": false, "kinetic_energy": "Rb 73%, S 27%"}, {"frequency_cm-1": 60, "symmetry": "B2g", "relative_intensity": null, "raman_active": true, "kinetic_energy": "Rb 57%, S 34%"}, {"frequency_cm-1": 63, "symmetry": "Ag", "relative_intensity": null, "raman_active": true, "kinetic_energy": "Rb 82%"}, {"frequency_cm-1": 64, "symmetry": "B3u (∥ a)", "relative_intensity": 1, "raman_active": false, "kinetic_energy": "Rb 90%"}, {"frequency_cm-1": 66, "symmetry": "B1u (∥ c)", "relative_intensity": 0, "raman_active": false, "kinetic_energy": "Rb 82%, S 15%"}, {"frequency_cm-1": 66, "symmetry": "B1g", "relative_intensity": null, "raman_active": true, "kinetic_energy": "Rb 87%"}, {"frequency_cm-1": 68, "symmetry": "Ag", "relative_intensity": null, "raman_active": true, "kinetic_energy": "Rb 69%, S 25%"}, {"frequency_cm-1": 71, "symmetry": "B3u (∥ a)", "relative_intensity": 0, "raman_active": false, "kinetic_energy": "Rb 84%"}, {"frequency_cm-1": 71, "symmetry": "B2u (∥ b)", "relative_intensity": 2, "raman_active": false, "kinetic_energy": "Rb 84%"}, {"frequency_cm-1": 72, "symmetry": "Au", "relative_intensity": null, "raman_active": false, "kinetic_energy": "Rb 84%"}, {"frequency_cm-1": 72, "symmetry": "B3g", "relative_intensity": null, "raman_active": true, "kinetic_energy": "Rb 59%, S 36%"}, {"frequency_cm-1": 73, "symmetry": "B2g", "relative_intensity": null, "raman_active": true, "kinetic_energy": "Rb 80%, S 18%"}, {"frequency_cm-1": 74, "symmetry": "B1g", "relative_intensity": null, "raman_active": true, "kinetic_energy": "Rb 78%, S 22%"}, {"frequency_cm-1": 77, "symmetry": "B1g", "relative_intensity": null, "raman_active": true, "kinetic_energy": "Rb 96%"}, {"frequency_cm-1": 79, "symmetry": "B2g", "relative_intensity": null, "raman_active": true, "kinetic_energy": "Rb 92%"}, {"frequency_cm-1": 80, "symmetry": "B1u (∥ c)", "relative_intensity": 0, "raman_active": false, "kinetic_energy": "Rb 91%"}, {"frequency_cm-1": 82, "symmetry": "Ag", "relative_intensity": null, "raman_active": true, "kinetic_energy": "Rb 73%, S 21%"}, {"frequency_cm-1": 84, "symmetry": "B3g", "relative_intensity": null, "raman_active": true, "kinetic_energy": "Rb 91%"}, {"frequency_cm-1": 87, "symmetry": "B1g", "relative_intensity": null, "raman_active": true, "kinetic_energy": "S 64%, Rb 25%"}, {"frequency_cm-1": 88, "symmetry": "B2u (∥ b)", "relative_intensity": 5, "raman_active": false, "kinetic_energy": "S 51%, Rb 46%"}, {"frequency_cm-1": 89, "symmetry": "B2g", "relative_intensity": null, "raman_active": true, "kinetic_energy": "Rb 95%"}, {"frequency_cm-1": 90, "symmetry": "Au", "relative_intensity": null, "raman_active": false, "kinetic_energy": "S 50%, Rb 48%"}, {"frequency_cm-1": 92, "symmetry": "B1u (∥ c)", "relative_intensity": 3, "raman_active": false, "kinetic_energy": "Rb 79%, S 20%"}, {"frequency_cm-1": 97, "symmetry": "B3g", "relative_intensity": null, "raman_active": true, "kinetic_energy": "Rb 58%, S 37%"}, {"frequency_cm-1": 101, "symmetry": "B3u (∥ a)", "relative_intensity": 3, "raman_active": false, "kinetic_energy": "S 59%, Rb 29%", "motion": "shifts PS₄ groups"}, {"frequency_cm-1": 106, "symmetry": "B3u (∥ a)", "relative_intensity": 0, "raman_active": false, "kinetic_energy": "Rb 80%, S 16%"}, {"frequency_cm-1": 106, "symmetry": "B2g", "relative_intensity": null, "raman_active": true, "kinetic_energy": "Rb 51%, S 41%"}, {"frequency_cm-1": 106, "symmetry": "B1u (∥ c)", "relative_intensity": 17, "raman_active": false, "kinetic_energy": "Rb 47%, S 44%"}, {"frequency_cm-1": 108, "symmetry": "Ag", "relative_intensity": null, "raman_active": true, "kinetic_energy": "Rb 53%, S 40%"}, {"frequency_cm-1": 110, "symmetry": "B1u (∥ c)", "relative_intensity": 3, "raman_active": false, "kinetic_energy": "S 55%, Rb 36%"}, {"frequency_cm-1": 112, "symmetry": "Ag", "relative_intensity": null, "raman_active": true, "kinetic_energy": "S 56%, Rb 32%", "motion": "shifts PS₄ groups"}, {"frequency_cm-1": 113, "symmetry": "B2g", "relative_intensity": null, "raman_active": true, "kinetic_energy": "S 66%, Rb 19%, P 15%", "motion": "shifts PS₄ groups"}, {"frequency_cm-1": 116, "symmetry": "B3u (∥ a)", "relative_intensity": 20, "raman_active": false, "kinetic_energy": "S 50%, Rb 39%", "motion": "shifts PS₄ groups"}, {"frequency_cm-1": 117, "symmetry": "Au", "relative_intensity": null, "raman_active": false, "kinetic_energy": "S 77%, Rb 20%", "motion": "turns PS₄ groups"}, {"frequency_cm-1": 118, "symmetry": "B1g", "relative_intensity": null, "raman_active": true, "kinetic_energy": "S 87%", "motion": "turns PS₄ groups"}, {"frequency_cm-1": 120, "symmetry": "B3g", "relative_intensity": null, "raman_active": true, "kinetic_energy": "S 86%", "motion": "turns PS₄ groups"}, {"frequency_cm-1": 120, "symmetry": "B2u (∥ b)", "relative_intensity": 0, "raman_active": false, "kinetic_energy": "S 86%", "motion": "turns PS₄ groups"}, {"frequency_cm-1": 126, "symmetry": "B3g", "relative_intensity": null, "raman_active": true, "kinetic_energy": "S 72%, Rb 20%"}, {"frequency_cm-1": 132, "symmetry": "B1g", "relative_intensity": null, "raman_active": true, "kinetic_energy": "S 74%"}, {"frequency_cm-1": 134, "symmetry": "B2g", "relative_intensity": null, "raman_active": true, "kinetic_energy": "S 82%", "motion": "turns PS₄ groups"}, {"frequency_cm-1": 137, "symmetry": "B2u (∥ b)", "relative_intensity": 14, "raman_active": false, "kinetic_energy": "S 57%, Rb 36%"}, {"frequency_cm-1": 139, "symmetry": "B1u (∥ c)", "relative_intensity": 3, "raman_active": false, "kinetic_energy": "S 69%, Rb 27%"}, {"frequency_cm-1": 139, "symmetry": "B3u (∥ a)", "relative_intensity": 3, "raman_active": false, "kinetic_energy": "S 77%, Rb 19%", "motion": "turns PS₄ groups"}, {"frequency_cm-1": 140, "symmetry": "Ag", "relative_intensity": null, "raman_active": true, "kinetic_energy": "S 76%, Rb 21%", "motion": "turns PS₄ groups"}, {"frequency_cm-1": 140, "symmetry": "Au", "relative_intensity": null, "raman_active": false, "kinetic_energy": "S 63%, Rb 32%"}, {"frequency_cm-1": 199, "symmetry": "B3u (∥ a)", "relative_intensity": 0, "raman_active": false, "kinetic_energy": "S 97%", "motion": "bends PS₄ groups"}, {"frequency_cm-1": 200, "symmetry": "Ag", "relative_intensity": null, "raman_active": true, "kinetic_energy": "S 95%", "motion": "bends PS₄ groups"}, {"frequency_cm-1": 201, "symmetry": "B1u (∥ c)", "relative_intensity": 0, "raman_active": false, "kinetic_energy": "S 98%", "motion": "bends PS₄ groups"}, {"frequency_cm-1": 201, "symmetry": "B2g", "relative_intensity": null, "raman_active": true, "kinetic_energy": "S 95%", "motion": "bends PS₄ groups"}, {"frequency_cm-1": 207, "symmetry": "Au", "relative_intensity": null, "raman_active": false, "kinetic_energy": "S 98%", "motion": "bends PS₄ groups"}, {"frequency_cm-1": 207, "symmetry": "B2u (∥ b)", "relative_intensity": 0, "raman_active": false, "kinetic_energy": "S 100%", "motion": "bends PS₄ groups"}, {"frequency_cm-1": 208, "symmetry": "B1g", "relative_intensity": null, "raman_active": true, "kinetic_energy": "S 95%", "motion": "bends PS₄ groups"}, {"frequency_cm-1": 210, "symmetry": "B3g", "relative_intensity": null, "raman_active": true, "kinetic_energy": "S 97%", "motion": "bends PS₄ groups"}, {"frequency_cm-1": 264, "symmetry": "B3u (∥ a)", "relative_intensity": 3, "raman_active": false, "kinetic_energy": "S 85%", "motion": "bends PS₄ groups"}, {"frequency_cm-1": 265, "symmetry": "Ag", "relative_intensity": null, "raman_active": true, "kinetic_energy": "S 84%, P 15%", "motion": "bends PS₄ groups"}, {"frequency_cm-1": 265, "symmetry": "B1u (∥ c)", "relative_intensity": 0, "raman_active": false, "kinetic_energy": "S 86%", "motion": "bends PS₄ groups"}, {"frequency_cm-1": 265, "symmetry": "B2g", "relative_intensity": null, "raman_active": true, "kinetic_energy": "S 85%", "motion": "bends PS₄ groups"}, {"frequency_cm-1": 266, "symmetry": "B3u (∥ a)", "relative_intensity": 0, "raman_active": false, "kinetic_energy": "S 85%", "motion": "bends PS₄ groups"}, {"frequency_cm-1": 267, "symmetry": "B1u (∥ c)", "relative_intensity": 2, "raman_active": false, "kinetic_energy": "S 83%, P 16%", "motion": "bends PS₄ groups"}, {"frequency_cm-1": 267, "symmetry": "Ag", "relative_intensity": null, "raman_active": true, "kinetic_energy": "S 85%", "motion": "bends PS₄ groups"}, {"frequency_cm-1": 270, "symmetry": "B2g", "relative_intensity": null, "raman_active": true, "kinetic_energy": "S 85%", "motion": "bends PS₄ groups"}, {"frequency_cm-1": 271, "symmetry": "B2u (∥ b)", "relative_intensity": 4, "raman_active": false, "kinetic_energy": "S 85%", "motion": "bends PS₄ groups"}, {"frequency_cm-1": 271, "symmetry": "Au", "relative_intensity": null, "raman_active": false, "kinetic_energy": "S 86%", "motion": "bends PS₄ groups"}, {"frequency_cm-1": 272, "symmetry": "B3g", "relative_intensity": null, "raman_active": true, "kinetic_energy": "S 85%", "motion": "bends PS₄ groups"}, {"frequency_cm-1": 275, "symmetry": "B1g", "relative_intensity": null, "raman_active": true, "kinetic_energy": "S 87%", "motion": "bends PS₄ groups"}, {"frequency_cm-1": 420, "symmetry": "B1u (∥ c)", "relative_intensity": 0, "raman_active": false, "kinetic_energy": "S 100%", "motion": "stretches P–S symmetrically"}, {"frequency_cm-1": 420, "symmetry": "B3u (∥ a)", "relative_intensity": 0, "raman_active": false, "kinetic_energy": "S 100%", "motion": "stretches P–S symmetrically"}, {"frequency_cm-1": 420, "symmetry": "B2g", "relative_intensity": null, "raman_active": true, "kinetic_energy": "S 100%", "motion": "stretches P–S symmetrically"}, {"frequency_cm-1": 421, "symmetry": "Ag", "relative_intensity": null, "raman_active": true, "kinetic_energy": "S 100%", "motion": "stretches P–S symmetrically"}, {"frequency_cm-1": 529, "symmetry": "Ag", "relative_intensity": null, "raman_active": true, "kinetic_energy": "P 64%, S 36%", "motion": "stretches P–S antisymmetrically"}, {"frequency_cm-1": 530, "symmetry": "B3u (∥ a)", "relative_intensity": 72, "raman_active": false, "kinetic_energy": "P 64%, S 36%", "motion": "stretches P–S antisymmetrically"}, {"frequency_cm-1": 537, "symmetry": "B1u (∥ c)", "relative_intensity": 34, "raman_active": false, "kinetic_energy": "P 65%, S 35%", "motion": "stretches P–S antisymmetrically"}, {"frequency_cm-1": 537, "symmetry": "B2g", "relative_intensity": null, "raman_active": true, "kinetic_energy": "P 63%, S 37%", "motion": "stretches P–S antisymmetrically"}, {"frequency_cm-1": 541, "symmetry": "Ag", "relative_intensity": null, "raman_active": true, "kinetic_energy": "P 64%, S 35%", "motion": "stretches P–S antisymmetrically"}, {"frequency_cm-1": 542, "symmetry": "B2u (∥ b)", "relative_intensity": 100, "raman_active": false, "kinetic_energy": "P 65%, S 35%", "motion": "stretches P–S antisymmetrically"}, {"frequency_cm-1": 542, "symmetry": "B1u (∥ c)", "relative_intensity": 59, "raman_active": false, "kinetic_energy": "P 63%, S 37%", "motion": "stretches P–S antisymmetrically"}, {"frequency_cm-1": 545, "symmetry": "Au", "relative_intensity": null, "raman_active": false, "kinetic_energy": "P 65%, S 35%", "motion": "stretches P–S antisymmetrically"}, {"frequency_cm-1": 551, "symmetry": "B3u (∥ a)", "relative_intensity": 16, "raman_active": false, "kinetic_energy": "P 63%, S 37%", "motion": "stretches P–S antisymmetrically"}, {"frequency_cm-1": 555, "symmetry": "B3g", "relative_intensity": null, "raman_active": true, "kinetic_energy": "P 64%, S 36%", "motion": "stretches P–S antisymmetrically"}, {"frequency_cm-1": 557, "symmetry": "B2g", "relative_intensity": null, "raman_active": true, "kinetic_energy": "P 64%, S 36%", "motion": "stretches P–S antisymmetrically"}, {"frequency_cm-1": 563, "symmetry": "B1g", "relative_intensity": null, "raman_active": true, "kinetic_energy": "P 63%, S 37%", "motion": "stretches P–S antisymmetrically"}]}, "ground_state": {"method": "r²SCAN+rVV10", "program": "dft", "energy_above_hull_meV_per_atom": 0, "magnetic_order": "none"}, "notes_on_the_results": {"notes": ["The Born charges, as means over directions and each element's atoms, are 1.22 for Rb, 2.62 for P and −1.57 for S. A line's dipole needn't follow from the mean Born charges, since their principal values run from −2.49 to −1.04 for S.", "The remaining notes are on the crystal's structure and ground state.", "Learned potentials relaxed some other structures of this formula and put them higher, and DFT didn't calculate them, so one may still be lower."]}, "run_times": {"this_property": ["r²SCAN+rVV10 finite-difference Γ-point phonons with their ground state (32 atoms, 3×3×3 k-mesh): 5.6 min on 16 vCPUs (AMD EPYC).", "r²SCAN DFPT permittivity and Born charges with their ground state (32 atoms, 3×3×3 k-mesh, further k-points of its own for the field's response): 43 s on 16 vCPUs (AMD EPYC).", "Together these used 1.7 vCPU-hours."]}}